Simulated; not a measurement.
{"series": "On amorphous HfO₂ with 6.7 F per nm², one Hf atom takes one CH₃ after another", "what_changes": "their number", "about": "These values are gathered from the members' own records, and the series may have further members that aren't given here. A pair of members is compared in the methods that have both. The methods disagree on it if two put it in opposite orders, each by more than any stated margin, and it's otherwise too close to tell if one is within that margin. Signs are counted likewise. A percentage is null where the mean size is within the margin. Agreement between methods doesn't show that they're right.", "quantities": [{"quantity": "the energy to take up the last ligand from its acid, in eV", "methods_and_checks": ["A model of a step in thermal atomic layer etching. Materials and reagents are varied systematically, so this pair needn't be a known or workable etch. Each value is the energy of its equation's right side less the left, so a large positive one is a very unfavourable step. What isn't in square brackets is a gas. Each gas is the one written molecule, though some would condense or form dimers, as those of Al and Ga do strongly. Plane-wave PAW DFT, with no zero-point terms. Learned potentials proposed the structures, r²SCAN+rVV10 converged them, and any other method is a single point on those. RPBE has no dispersion term, so can put a state that dispersion binds, as it does a large adsorbed molecule, far too high. This sort missed our check against the temperatures at which chlorosilanes and TiCl₄ begin to etch fluoride powders, which tests only an order. Over 17 cases, the energy of an atom's whole removal from one flat face in r²SCAN+rVV10 put 28 of 38 like pairs (74%) in the measured order, where the mark was 75% and chance gives 50%. Those cases rest on seven slabs, and no other ligand or sort of surface was tested. With two or more ligands on the atom, one search alone can miss a far lower form. "], "members": [{"member": "1", "note": "[surface] + CH₄ → [Hf with 1 CH₃] + HF. It starts from a rebuilt surface, 0.21 eV below the prepared one in r²SCAN+rVV10, in which the Hf atom has 5 F and 1 O as neighbours. An O and an F beside that atom have traded sites. The whole face can rebuild to a lower form. Its own record lists a doubt.", "r²SCAN+rVV10": 2.39, "HSE06-D3(BJ)": 2.24, "rev-vdW-DF2": 2.32, "RPBE": 2.36, "ωB97M-V": 2.3}, {"member": "2", "note": "[Hf with 1 CH₃] + CH₄ → [Hf with 2 CH₃] + HF. It starts from a rebuilt surface, 0.21 eV below the prepared one in r²SCAN+rVV10, in which the Hf atom has 5 F and 1 O as neighbours. An O and an F beside that atom have traded sites. The whole face can rebuild to a lower form. Its own record lists a doubt.", "r²SCAN+rVV10": 2.87, "HSE06-D3(BJ)": 2.7, "rev-vdW-DF2": 2.77, "RPBE": 2.92, "ωB97M-V": 2.81}, {"member": "3", "note": "[Hf with 2 CH₃] + CH₄ → [Hf with 3 CH₃] + HF. It starts from a rebuilt surface, 0.21 eV below the prepared one in r²SCAN+rVV10, in which the Hf atom has 5 F and 1 O as neighbours. An O and an F beside that atom have traded sites. With 3 CH₃, a form with a ligand on a neighbouring atom may lie lower. With 3 CH₃, 1 of the surface's own O has changed site. That state's energy includes this, on which the methods can differ much. The whole face can rebuild to a lower form. Its own record lists a doubt.", "r²SCAN+rVV10": 2.84, "HSE06-D3(BJ)": 2.68, "rev-vdW-DF2": 2.7, "RPBE": 3.22, "ωB97M-V": 2.72}, {"member": "4", "note": "No reliable value was found."}], "agreement": {"margin": 0.03, "all methods but RPBE": {"on_each_member's_sign": {"agree": 3, "disagree": 0}, "on_each_pair's_order": {"agree": 2, "disagree": 0, "too_close_to_tell": 1}}, "all methods": {"on_each_member's_sign": {"agree": 3, "disagree": 0}, "on_each_pair's_order": {"agree": 2, "disagree": 1}}, "HSE06-D3(BJ) against r²SCAN+rVV10": {"on_each_member's_sign": {"agree": 3, "disagree": 0}, "on_each_pair's_order": {"agree": 2, "disagree": 0, "too_close_to_tell": 1}, "mean_difference": -0.16, "mean_absolute_difference_as_percent_of_the_mean_size": 5.9, "mean_absolute_difference_in_changes_between_members_as_percent_of_their_mean_size": 4.2}, "rev-vdW-DF2 against r²SCAN+rVV10": {"on_each_member's_sign": {"agree": 3, "disagree": 0}, "on_each_pair's_order": {"agree": 2, "disagree": 0, "too_close_to_tell": 1}, "mean_difference": -0.103, "mean_absolute_difference_as_percent_of_the_mean_size": 3.8, "mean_absolute_difference_in_changes_between_members_as_percent_of_their_mean_size": 14.6}, "ωB97M-V against r²SCAN+rVV10": {"on_each_member's_sign": {"agree": 3, "disagree": 0}, "on_each_pair's_order": {"agree": 2, "disagree": 0, "too_close_to_tell": 1}, "mean_difference": -0.09, "mean_absolute_difference_as_percent_of_the_mean_size": 3.3, "mean_absolute_difference_in_changes_between_members_as_percent_of_their_mean_size": 12.5}, "RPBE against r²SCAN+rVV10": {"on_each_member's_sign": {"agree": 3, "disagree": 0}, "on_each_pair's_order": {"agree": 2, "disagree": 0, "too_close_to_tell": 1}, "mean_difference": 0.133, "mean_absolute_difference_as_percent_of_the_mean_size": 5.7, "mean_absolute_difference_in_changes_between_members_as_percent_of_their_mean_size": 85.4}}}, {"quantity": "the energy for the atom to leave with its ligands, in eV", "methods_and_checks": ["A model of a step in thermal atomic layer etching. Materials and reagents are varied systematically, so this pair needn't be a known or workable etch. Each value is the energy of its equation's right side less the left, so a large positive one is a very unfavourable step. What isn't in square brackets is a gas. Each gas is the one written molecule, though some would condense or form dimers, as those of Al and Ga do strongly. Plane-wave PAW DFT, with no zero-point terms. Learned potentials proposed the structures, r²SCAN+rVV10 converged them, and any other method is a single point on those. RPBE has no dispersion term, so can put a state that dispersion binds, as it does a large adsorbed molecule, far too high. This sort missed our check against the temperatures at which chlorosilanes and TiCl₄ begin to etch fluoride powders, which tests only an order. Over 17 cases, the energy of an atom's whole removal from one flat face in r²SCAN+rVV10 put 28 of 38 like pairs (74%) in the measured order, where the mark was 75% and chance gives 50%. Those cases rest on seven slabs, and no other ligand or sort of surface was tested. With two or more ligands on the atom, one search alone can miss a far lower form. "], "members": [{"member": "1", "note": "[Hf with 1 CH₃] → [vacancy] + HfF₃(CH₃). It starts from a rebuilt surface, 0.21 eV below the prepared one in r²SCAN+rVV10, in which the Hf atom has 5 F and 1 O as neighbours. An O and an F beside that atom have traded sites. Around the vacancy, 1 of the surface's own O has changed site. That state's energy includes this, on which the methods can differ much. The whole face can rebuild to a lower form. Its own record lists a doubt.", "r²SCAN+rVV10": 4.42, "HSE06-D3(BJ)": 4.17, "rev-vdW-DF2": 3.51, "RPBE": 1.81, "ωB97M-V": 4.57}, {"member": "2", "note": "[Hf with 2 CH₃] → [vacancy] + HfF₂(CH₃)₂. It starts from a rebuilt surface, 0.21 eV below the prepared one in r²SCAN+rVV10, in which the Hf atom has 5 F and 1 O as neighbours. An O and an F beside that atom have traded sites. Around the vacancy, 1 of the surface's own O has changed site. That state's energy includes this, on which the methods can differ much. The whole face can rebuild to a lower form. Its own record lists a doubt.", "r²SCAN+rVV10": 3.97, "HSE06-D3(BJ)": 3.77, "rev-vdW-DF2": 3.11, "RPBE": 1.24, "ωB97M-V": 4.12}, {"member": "3", "note": "[Hf with 3 CH₃] → [vacancy] + HfF(CH₃)₃. It starts from a rebuilt surface, 0.21 eV below the prepared one in r²SCAN+rVV10, in which the Hf atom has 5 F and 1 O as neighbours. An O and an F beside that atom have traded sites. With 3 CH₃, a form with a ligand on a neighbouring atom may lie lower. With 3 CH₃, 1 of the surface's own O has changed site. That state's energy includes this, on which the methods can differ much. Around the vacancy, 1 of the surface's own O has changed site. That state's energy includes this, on which the methods can differ much. The whole face can rebuild to a lower form. Its own record lists a doubt.", "r²SCAN+rVV10": 3.67, "HSE06-D3(BJ)": 3.49, "rev-vdW-DF2": 2.89, "RPBE": 0.49, "ωB97M-V": 3.86}, {"member": "4", "note": "No reliable value was found."}], "agreement": {"margin": 0.03, "all methods but RPBE": {"on_each_member's_sign": {"agree": 3, "disagree": 0}, "on_each_pair's_order": {"agree": 3, "disagree": 0}}, "all methods": {"on_each_member's_sign": {"agree": 3, "disagree": 0}, "on_each_pair's_order": {"agree": 3, "disagree": 0}}, "HSE06-D3(BJ) against r²SCAN+rVV10": {"on_each_member's_sign": {"agree": 3, "disagree": 0}, "on_each_pair's_order": {"agree": 3, "disagree": 0}, "mean_difference": -0.21, "mean_absolute_difference_as_percent_of_the_mean_size": 5.2, "mean_absolute_difference_in_changes_between_members_as_percent_of_their_mean_size": 9.3}, "rev-vdW-DF2 against r²SCAN+rVV10": {"on_each_member's_sign": {"agree": 3, "disagree": 0}, "on_each_pair's_order": {"agree": 3, "disagree": 0}, "mean_difference": -0.85, "mean_absolute_difference_as_percent_of_the_mean_size": 21.1, "mean_absolute_difference_in_changes_between_members_as_percent_of_their_mean_size": 17.3}, "ωB97M-V against r²SCAN+rVV10": {"on_each_member's_sign": {"agree": 3, "disagree": 0}, "on_each_pair's_order": {"agree": 3, "disagree": 0}, "mean_difference": 0.163, "mean_absolute_difference_as_percent_of_the_mean_size": 4.1, "mean_absolute_difference_in_changes_between_members_as_percent_of_their_mean_size": 5.3}, "RPBE against r²SCAN+rVV10": {"on_each_member's_sign": {"agree": 3, "disagree": 0}, "on_each_pair's_order": {"agree": 3, "disagree": 0}, "mean_difference": -2.84, "mean_absolute_difference_as_percent_of_the_mean_size": 70.6, "mean_absolute_difference_in_changes_between_members_as_percent_of_their_mean_size": 76.0}}}, {"quantity": "the energy of the whole removal from this site, in eV", "methods_and_checks": ["A model of a step in thermal atomic layer etching. Materials and reagents are varied systematically, so this pair needn't be a known or workable etch. Each value is the energy of its equation's right side less the left, so a large positive one is a very unfavourable step. What isn't in square brackets is a gas. Each gas is the one written molecule, though some would condense or form dimers, as those of Al and Ga do strongly. Plane-wave PAW DFT, with no zero-point terms. Learned potentials proposed the structures, r²SCAN+rVV10 converged them, and any other method is a single point on those. RPBE has no dispersion term, so can put a state that dispersion binds, as it does a large adsorbed molecule, far too high. This sort missed our check against the temperatures at which chlorosilanes and TiCl₄ begin to etch fluoride powders, which tests only an order. Over 17 cases, the energy of an atom's whole removal from one flat face in r²SCAN+rVV10 put 28 of 38 like pairs (74%) in the measured order, where the mark was 75% and chance gives 50%. Those cases rest on seven slabs, and no other ligand or sort of surface was tested. With two or more ligands on the atom, one search alone can miss a far lower form. "], "members": [{"member": "1", "note": "[surface] + CH₄ → [vacancy] + HfF₃(CH₃) + HF. It starts from a rebuilt surface, 0.21 eV below the prepared one in r²SCAN+rVV10, in which the Hf atom has 5 F and 1 O as neighbours. An O and an F beside that atom have traded sites. Around the vacancy, 1 of the surface's own O has changed site. That state's energy includes this, on which the methods can differ much. The whole face can rebuild to a lower form. Its own record lists a doubt.", "r²SCAN+rVV10": 6.81, "HSE06-D3(BJ)": 6.42, "rev-vdW-DF2": 5.84, "RPBE": 4.17, "ωB97M-V": 6.87}, {"member": "2", "note": "[surface] + 2 CH₄ → [vacancy] + HfF₂(CH₃)₂ + 2 HF. It starts from a rebuilt surface, 0.21 eV below the prepared one in r²SCAN+rVV10, in which the Hf atom has 5 F and 1 O as neighbours. An O and an F beside that atom have traded sites. Around the vacancy, 1 of the surface's own O has changed site. That state's energy includes this, on which the methods can differ much. The whole face can rebuild to a lower form. Its own record lists a doubt.", "r²SCAN+rVV10": 9.23, "HSE06-D3(BJ)": 8.71, "rev-vdW-DF2": 8.2, "RPBE": 6.52, "ωB97M-V": 9.22}, {"member": "3", "note": "[surface] + 3 CH₄ → [vacancy] + HfF(CH₃)₃ + 3 HF. It starts from a rebuilt surface, 0.21 eV below the prepared one in r²SCAN+rVV10, in which the Hf atom has 5 F and 1 O as neighbours. An O and an F beside that atom have traded sites. Around the vacancy, 1 of the surface's own O has changed site. That state's energy includes this, on which the methods can differ much. The whole face can rebuild to a lower form. Its own record lists a doubt.", "r²SCAN+rVV10": 11.77, "HSE06-D3(BJ)": 11.12, "rev-vdW-DF2": 10.69, "RPBE": 8.98, "ωB97M-V": 11.69}, {"member": "4", "note": "[surface] + 4 CH₄ → [vacancy] + Hf(CH₃)₄ + 4 HF. It starts from a rebuilt surface, 0.21 eV below the prepared one in r²SCAN+rVV10, in which the Hf atom has 5 F and 1 O as neighbours. An O and an F beside that atom have traded sites. Around the vacancy, 1 of the surface's own O has changed site. That state's energy includes this, on which the methods can differ much. The whole face can rebuild to a lower form. Its own record lists a doubt.", "r²SCAN+rVV10": 14.38, "HSE06-D3(BJ)": 13.61, "rev-vdW-DF2": 13.25, "RPBE": 11.53, "ωB97M-V": 14.24}], "agreement": {"margin": 0.03, "all methods but RPBE": {"on_each_member's_sign": {"agree": 4, "disagree": 0}, "on_each_pair's_order": {"agree": 6, "disagree": 0}}, "all methods": {"on_each_member's_sign": {"agree": 4, "disagree": 0}, "on_each_pair's_order": {"agree": 6, "disagree": 0}}, "HSE06-D3(BJ) against r²SCAN+rVV10": {"on_each_member's_sign": {"agree": 4, "disagree": 0}, "on_each_pair's_order": {"agree": 6, "disagree": 0}, "mean_difference": -0.583, "mean_absolute_difference_as_percent_of_the_mean_size": 5.5, "mean_absolute_difference_in_changes_between_members_as_percent_of_their_mean_size": 5.0}, "rev-vdW-DF2 against r²SCAN+rVV10": {"on_each_member's_sign": {"agree": 4, "disagree": 0}, "on_each_pair's_order": {"agree": 6, "disagree": 0}, "mean_difference": -1.05, "mean_absolute_difference_as_percent_of_the_mean_size": 10.0, "mean_absolute_difference_in_changes_between_members_as_percent_of_their_mean_size": 2.1}, "ωB97M-V against r²SCAN+rVV10": {"on_each_member's_sign": {"agree": 4, "disagree": 0}, "on_each_pair's_order": {"agree": 6, "disagree": 0}, "mean_difference": -0.0425, "mean_absolute_difference_as_percent_of_the_mean_size": 0.7, "mean_absolute_difference_in_changes_between_members_as_percent_of_their_mean_size": 2.7}, "RPBE against r²SCAN+rVV10": {"on_each_member's_sign": {"agree": 4, "disagree": 0}, "on_each_pair's_order": {"agree": 6, "disagree": 0}, "mean_difference": -2.75, "mean_absolute_difference_as_percent_of_the_mean_size": 26.0, "mean_absolute_difference_in_changes_between_members_as_percent_of_their_mean_size": 2.8}}}, {"quantity": "the energy to take up the last ligand from another reagent, in eV", "methods_and_checks": ["A model of a step in thermal atomic layer etching. Materials and reagents are varied systematically, so this pair needn't be a known or workable etch. Each value is the energy of its equation's right side less the left, so a large positive one is a very unfavourable step. What isn't in square brackets is a gas. Each gas is the one written molecule, though some would condense or form dimers, as those of Al and Ga do strongly. Plane-wave PAW DFT, with no zero-point terms. Learned potentials proposed the structures, r²SCAN+rVV10 converged them, and any other method is a single point on those. RPBE has no dispersion term, so can put a state that dispersion binds, as it does a large adsorbed molecule, far too high. This sort missed our check against the temperatures at which chlorosilanes and TiCl₄ begin to etch fluoride powders, which tests only an order. Over 17 cases, the energy of an atom's whole removal from one flat face in r²SCAN+rVV10 put 28 of 38 like pairs (74%) in the measured order, where the mark was 75% and chance gives 50%. Those cases rest on seven slabs, and no other ligand or sort of surface was tested. With two or more ligands on the atom, one search alone can miss a far lower form. "], "members": [{"member": "1", "note": "[surface] + Al(CH₃)₃ → [Hf with 1 CH₃] + AlF(CH₃)₂. It starts from a rebuilt surface, 0.21 eV below the prepared one in r²SCAN+rVV10, in which the Hf atom has 5 F and 1 O as neighbours. An O and an F beside that atom have traded sites. The whole face can rebuild to a lower form. Its own record lists a doubt.", "r²SCAN+rVV10": 0.22, "HSE06-D3(BJ)": 0.2, "rev-vdW-DF2": 0.22, "RPBE": 0.3, "ωB97M-V": 0.18}, {"member": "2", "note": "[Hf with 1 CH₃] + Al(CH₃)₃ → [Hf with 2 CH₃] + AlF(CH₃)₂. It starts from a rebuilt surface, 0.21 eV below the prepared one in r²SCAN+rVV10, in which the Hf atom has 5 F and 1 O as neighbours. An O and an F beside that atom have traded sites. The whole face can rebuild to a lower form. Its own record lists a doubt.", "r²SCAN+rVV10": 0.7, "HSE06-D3(BJ)": 0.66, "rev-vdW-DF2": 0.67, "RPBE": 0.86, "ωB97M-V": 0.69}, {"member": "3", "note": "[Hf with 2 CH₃] + Al(CH₃)₃ → [Hf with 3 CH₃] + AlF(CH₃)₂. It starts from a rebuilt surface, 0.21 eV below the prepared one in r²SCAN+rVV10, in which the Hf atom has 5 F and 1 O as neighbours. An O and an F beside that atom have traded sites. With 3 CH₃, a form with a ligand on a neighbouring atom may lie lower. With 3 CH₃, 1 of the surface's own O has changed site. That state's energy includes this, on which the methods can differ much. The whole face can rebuild to a lower form. Its own record lists a doubt.", "r²SCAN+rVV10": 0.67, "HSE06-D3(BJ)": 0.65, "rev-vdW-DF2": 0.6, "RPBE": 1.16, "ωB97M-V": 0.61}, {"member": "4", "note": "No reliable value was found."}], "agreement": {"margin": 0.03, "all methods but RPBE": {"on_each_member's_sign": {"agree": 3, "disagree": 0}, "on_each_pair's_order": {"agree": 2, "disagree": 0, "too_close_to_tell": 1}}, "all methods": {"on_each_member's_sign": {"agree": 3, "disagree": 0}, "on_each_pair's_order": {"agree": 2, "disagree": 1}}, "HSE06-D3(BJ) against r²SCAN+rVV10": {"on_each_member's_sign": {"agree": 3, "disagree": 0}, "on_each_pair's_order": {"agree": 2, "disagree": 0, "too_close_to_tell": 1}, "mean_difference": -0.0267, "mean_absolute_difference_as_percent_of_the_mean_size": 5.0, "mean_absolute_difference_in_changes_between_members_as_percent_of_their_mean_size": 4.2}, "rev-vdW-DF2 against r²SCAN+rVV10": {"on_each_member's_sign": {"agree": 3, "disagree": 0}, "on_each_pair's_order": {"agree": 2, "disagree": 0, "too_close_to_tell": 1}, "mean_difference": -0.0333, "mean_absolute_difference_as_percent_of_the_mean_size": 6.3, "mean_absolute_difference_in_changes_between_members_as_percent_of_their_mean_size": 14.6}, "ωB97M-V against r²SCAN+rVV10": {"on_each_member's_sign": {"agree": 3, "disagree": 0}, "on_each_pair's_order": {"agree": 2, "disagree": 0, "too_close_to_tell": 1}, "mean_difference": -0.0367, "mean_absolute_difference_as_percent_of_the_mean_size": 6.9, "mean_absolute_difference_in_changes_between_members_as_percent_of_their_mean_size": 10.4}, "RPBE against r²SCAN+rVV10": {"on_each_member's_sign": {"agree": 3, "disagree": 0}, "on_each_pair's_order": {"agree": 2, "disagree": 0, "too_close_to_tell": 1}, "mean_difference": 0.243, "mean_absolute_difference_as_percent_of_the_mean_size": 45.9, "mean_absolute_difference_in_changes_between_members_as_percent_of_their_mean_size": 85.4}}}, {"quantity": "the energy of the whole removal from this site by that reagent, in eV", "methods_and_checks": ["A model of a step in thermal atomic layer etching. Materials and reagents are varied systematically, so this pair needn't be a known or workable etch. Each value is the energy of its equation's right side less the left, so a large positive one is a very unfavourable step. What isn't in square brackets is a gas. Each gas is the one written molecule, though some would condense or form dimers, as those of Al and Ga do strongly. Plane-wave PAW DFT, with no zero-point terms. Learned potentials proposed the structures, r²SCAN+rVV10 converged them, and any other method is a single point on those. RPBE has no dispersion term, so can put a state that dispersion binds, as it does a large adsorbed molecule, far too high. This sort missed our check against the temperatures at which chlorosilanes and TiCl₄ begin to etch fluoride powders, which tests only an order. Over 17 cases, the energy of an atom's whole removal from one flat face in r²SCAN+rVV10 put 28 of 38 like pairs (74%) in the measured order, where the mark was 75% and chance gives 50%. Those cases rest on seven slabs, and no other ligand or sort of surface was tested. With two or more ligands on the atom, one search alone can miss a far lower form. "], "members": [{"member": "1", "note": "[surface] + Al(CH₃)₃ → [vacancy] + HfF₃(CH₃) + AlF(CH₃)₂. It starts from a rebuilt surface, 0.21 eV below the prepared one in r²SCAN+rVV10, in which the Hf atom has 5 F and 1 O as neighbours. An O and an F beside that atom have traded sites. Around the vacancy, 1 of the surface's own O has changed site. That state's energy includes this, on which the methods can differ much. The whole face can rebuild to a lower form. Its own record lists a doubt.", "r²SCAN+rVV10": 4.64, "HSE06-D3(BJ)": 4.38, "rev-vdW-DF2": 3.73, "RPBE": 2.11, "ωB97M-V": 4.75}, {"member": "2", "note": "[surface] + 2 Al(CH₃)₃ → [vacancy] + HfF₂(CH₃)₂ + 2 AlF(CH₃)₂. It starts from a rebuilt surface, 0.21 eV below the prepared one in r²SCAN+rVV10, in which the Hf atom has 5 F and 1 O as neighbours. An O and an F beside that atom have traded sites. Around the vacancy, 1 of the surface's own O has changed site. That state's energy includes this, on which the methods can differ much. The whole face can rebuild to a lower form. Its own record lists a doubt.", "r²SCAN+rVV10": 4.89, "HSE06-D3(BJ)": 4.64, "rev-vdW-DF2": 4.0, "RPBE": 2.4, "ωB97M-V": 4.99}, {"member": "3", "note": "[surface] + 3 Al(CH₃)₃ → [vacancy] + HfF(CH₃)₃ + 3 AlF(CH₃)₂. It starts from a rebuilt surface, 0.21 eV below the prepared one in r²SCAN+rVV10, in which the Hf atom has 5 F and 1 O as neighbours. An O and an F beside that atom have traded sites. Around the vacancy, 1 of the surface's own O has changed site. That state's energy includes this, on which the methods can differ much. The whole face can rebuild to a lower form. Its own record lists a doubt.", "r²SCAN+rVV10": 5.25, "HSE06-D3(BJ)": 5.0, "rev-vdW-DF2": 4.38, "RPBE": 2.8, "ωB97M-V": 5.34}, {"member": "4", "note": "[surface] + 4 Al(CH₃)₃ → [vacancy] + Hf(CH₃)₄ + 4 AlF(CH₃)₂. It starts from a rebuilt surface, 0.21 eV below the prepared one in r²SCAN+rVV10, in which the Hf atom has 5 F and 1 O as neighbours. An O and an F beside that atom have traded sites. Around the vacancy, 1 of the surface's own O has changed site. That state's energy includes this, on which the methods can differ much. The whole face can rebuild to a lower form. Its own record lists a doubt.", "r²SCAN+rVV10": 5.7, "HSE06-D3(BJ)": 5.46, "rev-vdW-DF2": 4.84, "RPBE": 3.29, "ωB97M-V": 5.78}], "agreement": {"margin": 0.03, "all methods but RPBE": {"on_each_member's_sign": {"agree": 4, "disagree": 0}, "on_each_pair's_order": {"agree": 6, "disagree": 0}}, "all methods": {"on_each_member's_sign": {"agree": 4, "disagree": 0}, "on_each_pair's_order": {"agree": 6, "disagree": 0}}, "HSE06-D3(BJ) against r²SCAN+rVV10": {"on_each_member's_sign": {"agree": 4, "disagree": 0}, "on_each_pair's_order": {"agree": 6, "disagree": 0}, "mean_difference": -0.25, "mean_absolute_difference_as_percent_of_the_mean_size": 4.9, "mean_absolute_difference_in_changes_between_members_as_percent_of_their_mean_size": 1.7}, "rev-vdW-DF2 against r²SCAN+rVV10": {"on_each_member's_sign": {"agree": 4, "disagree": 0}, "on_each_pair's_order": {"agree": 6, "disagree": 0}, "mean_difference": -0.882, "mean_absolute_difference_as_percent_of_the_mean_size": 17.2, "mean_absolute_difference_in_changes_between_members_as_percent_of_their_mean_size": 4.8}, "ωB97M-V against r²SCAN+rVV10": {"on_each_member's_sign": {"agree": 4, "disagree": 0}, "on_each_pair's_order": {"agree": 6, "disagree": 0}, "mean_difference": 0.095, "mean_absolute_difference_as_percent_of_the_mean_size": 1.9, "mean_absolute_difference_in_changes_between_members_as_percent_of_their_mean_size": 2.8}, "RPBE against r²SCAN+rVV10": {"on_each_member's_sign": {"agree": 4, "disagree": 0}, "on_each_pair's_order": {"agree": 6, "disagree": 0}, "mean_difference": -2.47, "mean_absolute_difference_as_percent_of_the_mean_size": 48.2, "mean_absolute_difference_in_changes_between_members_as_percent_of_their_mean_size": 11.3}}}]}